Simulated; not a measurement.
{"film": "amorphous In–Zn oxide (In:Zn = 2:1)", "defect": "an oxygen vacancy", "method": "Plane-wave PAW DFT in VASP 6.6.1, with the potentials In_d, Ga_d_GW, Zn, O and H, at 450 eV, in a periodic amorphous cell of about 72 metal atoms, made self-consistent at the one k-point (¼, ¼, ¼). Each run begins with a rough one in PBEsol, which in a charged cell gives a BRMIX warning, as it starts from neutral atoms. Every run is a single point at a structure that r²SCAN relaxed in our DFT code, in a cell that a learned potential had quenched. A defect's structure is a minimum from a search about one site. It needn't be the lowest there, nor its charge the stable one. The cell has one defect for about 100 O, and a uniform background cancels any charge. Its O are matched to the perfect film's by the least movement, which also names any vacant site, and a distance from the defect is from the nearest of that site and its H. The O K edge is the absorption of X-rays by one O's 1s electron, in the dipole approximation, as the mean of three polarisations. The cell is made self-consistent, without spin, with a whole 1s electron or half of one taken from that O and from the cell, in the meta-GGA r²SCAN or LAK. With that density held, the empty levels are found at four special k-points. A line's energy is its level, plus the cost in total energy of the whole hole in the same functional, plus one constant for each method, which puts crystalline ZnO's highest peak at 537.6 eV, the median of seven published spectra, which span 1.1 eV. Lines are Gaussians, 1 eV wide at half height, and there are no vibrations or excitations of a second electron. Everything is for 528 to 548 eV. The edge is where the cross-section first reaches 0.25 Mb, the mean energy is weighted by it, and a peak is a maximum that stands out by 3% of the highest. An initial-state shift is the depth of r²SCAN's 1s level with no hole, less the mean in the perfect cell. For that, the levels of the half of the atoms that lie furthest from the defect are aligned with the perfect cell's. The O is the hydroxyl's, or at a vacancy the one within 4 Å whose level the vacancy changes most, up or down. It's compared with the O at the same site of the perfect film. A film's spectrum would be the mean over all its O. The initial-state shifts aren't corrected for the charged defect's periodic images or background. In, Ga and Zn count as bonded to O within 2.65, 2.35 and 2.5 Å, and to H within 2.45, 2.2 and 2.25, and H to O within 1.3.", "film's_making": "The film is modelled by 8 cubic, periodic and stoichiometric cells of 168 atoms, with no surface and no hydrogen of their own. A learned potential cooled each from a melt, at 30 K/ps from 1,900 to 700 K, at no pressure. Most compositions were cooled more slowly, but those like this one then tend to crystallise. r²SCAN relaxed the cells to zero pressure, though a cube keeps a shear stress of about 1 GPa, and aged them: it put a vacancy (neutral, and +2) or a proton at each O, or a hydride beside each metal atom, relaxed, undid that and relaxed again, and kept any form that was over 0.04 eV lower with no O–O or metal–metal bond. A wider search can still find lower ones. A sputtered or ALD film isn't made so, and its structure may differ.", "known_errors": "At three sites in r²SCAN with a whole hole, a 3×3×3 mesh in place of the four k-points changed the cross-section by 1% on average, and moved the edge and peaks by at most 0.1 eV, though a faint peak can come or go. No larger cell was tried, and no second code has repeated a spectrum.", "lab_check": "Six measured peaks of crystalline β-Ga₂O₃, In₂O₃ and Mg(OH)₂ were compared with our nearest ones. On the scale that we had fixed beforehand, from the highest peaks of ZnO and MgO, r²SCAN's with a whole hole were 1.0 eV off on average, or 30% of the peaks' spacing, which misses our bar of 15%. That matched different peaks of MgO, so after seeing the spectra we set the scale here on ZnO alone. On it the miss is 0.5 eV (15%) with a whole hole in either functional, which is no fresh test. Half a hole does as well on the oxides, but gives no separate first peak in the hydroxide. The heights weren't checked, and we found no measured spectrum of a film like these or of a defect.", "series": "O K edges: oxygen vacancies in amorphous In–Zn oxide (In:Zn = 2:1)", "cell": {"name": "cell 2, site 166", "atoms_with_no_defect": "In48 Zn24 O96", "side_Å": 13.0, "film's_density_g/cm³": 6.48}, "charge": "+2", "metals_about_the_vacant_site_in_the_perfect_film": "In3Zn", "atoms_within_4_Å_of_the_defect_or_described_below,_by_their_numbers_in_this_cell,_xyz_in_Å": "the vacant site: 0.00 0.00 0.00; Zn 65: -0.31 1.64 -0.84; O 112: -1.59 0.13 -1.00; O 95: 0.66 1.62 0.90; In 29: -0.01 -0.37 2.06; O 116: 1.93 -0.87 1.08; In 35: -1.31 -1.90 -0.80; O 91: -0.51 -2.40 1.04; In 11: 2.63 1.02 0.42; O 161: -2.16 0.04 1.88; O 140: 0.53 -2.52 -1.59; O 123: 2.52 1.13 -1.65; In 12: 1.49 -2.91 0.45; O 105: -1.82 2.80 -0.27; In 37: -3.13 1.22 0.33; O 149: 0.42 3.01 -2.08; O 101: 0.76 0.96 3.54", "about_this_form": ["The film doesn't go back once this defect is undone, so its changes include a lasting rearrangement."], "O": "atom 116", "is": "the most changed O within 4 Å", "neighbours_(and_how_many_O_each_metal_has)": "In at 2.12 Å (5 O), In at 2.18 Å (6 O), In at 2.22 Å (5 O), In at 2.23 Å (6 O)", "from_the_defect_Å": 2.38, "in_the_perfect_film": "In at 2.07 Å (6 O), In at 2.09 Å (5 O), In at 2.11 Å (6 O)", "moved_from_there_Å": 1.02, "initial-state_shift_in_r²SCAN_eV": 0.34, "of_which_the_change_from_the_perfect_film_eV": 0.8, "absorption_in_the_perfect_film": {"cross-section_in_Mb_at_every_0.5_eV_from_528_eV": {"r²SCAN, whole hole": "0.00 0.00 0.00 0.01 0.04 0.10 0.21 0.38 0.57 0.75 0.85 0.72 0.51 0.46 0.50 0.62 0.73 0.72 0.66 0.59 0.57 0.64 0.71 0.72 0.68 0.67 0.69 0.64 0.49 0.39 0.39 0.38 0.33 0.31 0.33 0.31 0.27 0.26 0.28 0.30 0.32", "r²SCAN, half a hole": "0.00 0.00 0.01 0.04 0.08 0.16 0.29 0.45 0.62 0.81 0.87 0.72 0.58 0.53 0.60 0.72 0.79 0.79 0.71 0.64 0.68 0.77 0.82 0.83 0.82 0.89 0.93 0.74 0.57 0.55 0.53 0.45 0.40 0.40 0.38 0.33 0.31 0.31 0.33 0.35 0.36", "LAK, whole hole": "0.00 0.00 0.00 0.01 0.04 0.10 0.22 0.38 0.55 0.71 0.81 0.69 0.50 0.46 0.51 0.64 0.71 0.67 0.62 0.56 0.55 0.62 0.68 0.68 0.65 0.65 0.68 0.65 0.49 0.38 0.39 0.38 0.33 0.31 0.32 0.30 0.27 0.26 0.27 0.29 0.31"}, "peaks_in_eV_(and_Mb)": {"r²SCAN, whole hole": "533.0 (0.85), 536.1 (0.73), 539.2 (0.72)", "r²SCAN, half a hole": "532.9 (0.88), 536.2 (0.80), 540.8 (0.94)", "LAK, whole hole": "533.0 (0.81), 536.0 (0.71), 539.3 (0.69), 541.1 (0.68)"}, "edge_eV": {"r²SCAN, whole hole": 531.15, "r²SCAN, half a hole": 530.87, "LAK, whole hole": 531.11}, "mean_energy_eV": {"r²SCAN, whole hole": 538.39, "r²SCAN, half a hole": 538.5, "LAK, whole hole": 538.4}}, "absorption_with_the_defect": {"cross-section_in_Mb_at_every_0.5_eV_from_528_eV": {"r²SCAN, whole hole": "0.00 0.00 0.00 0.00 0.00 0.02 0.08 0.24 0.49 0.73 0.97 1.09 0.86 0.59 0.57 0.63 0.63 0.60 0.65 0.72 0.77 0.79 0.75 0.65 0.54 0.48 0.47 0.47 0.46 0.42 0.34 0.30 0.29 0.27 0.27 0.28 0.29 0.28 0.30 0.34 0.36", "r²SCAN, half a hole": "0.00 0.00 0.00 0.00 0.02 0.07 0.16 0.32 0.50 0.70 1.04 1.19 0.88 0.67 0.69 0.70 0.67 0.72 0.79 0.85 0.91 0.96 0.96 0.83 0.69 0.64 0.63 0.61 0.57 0.47 0.40 0.38 0.34 0.33 0.33 0.33 0.31 0.31 0.36 0.39 0.37", "LAK, whole hole": "0.00 0.00 0.00 0.00 0.00 0.02 0.09 0.26 0.52 0.74 0.95 1.05 0.83 0.58 0.56 0.61 0.62 0.59 0.63 0.70 0.73 0.73 0.69 0.62 0.52 0.46 0.45 0.46 0.46 0.41 0.33 0.30 0.29 0.27 0.27 0.29 0.29 0.29 0.30 0.35 0.36"}, "peaks_in_eV_(and_Mb)": {"r²SCAN, whole hole": "533.4 (1.09), 535.7 (0.64), 538.4 (0.79)", "r²SCAN, half a hole": "533.4 (1.20), 538.8 (0.98)", "LAK, whole hole": "533.4 (1.05), 535.7 (0.63), 538.2 (0.74)"}, "edge_eV": {"r²SCAN, whole hole": 531.53, "r²SCAN, half a hole": 531.29, "LAK, whole hole": 531.48}, "mean_energy_eV": {"r²SCAN, whole hole": 538.2, "r²SCAN, half a hole": 538.31, "LAK, whole hole": 538.21}}, "change_from_the_perfect_film_eV": {"edge": {"r²SCAN, whole hole": 0.38, "r²SCAN, half a hole": 0.43, "LAK, whole hole": 0.37}, "mean energy": {"r²SCAN, whole hole": -0.19, "r²SCAN, half a hole": -0.19, "LAK, whole hole": -0.2}}, "run_times": ["r²SCAN ground state, with core levels and field gradients, in VASP, 2 runs (167 to 168 atoms): 731 to 737 s each on 16 vCPUs (AMD EPYC, Intel Xeon).", "r²SCAN single point with a core hole, and its absorption at that density, in VASP, 2 runs (167 to 168 atoms): 2,082 to 2,218 s each on 16 vCPUs (AMD EPYC).", "r²SCAN single point with half a core hole, and its absorption at that density, in VASP, 2 runs (167 to 168 atoms): 2,186 to 2,356 s each on 16 vCPUs (AMD EPYC, Intel Xeon).", "LAK single point with a core hole, and its absorption at that density, in VASP, 2 runs (167 to 168 atoms): 2,090 to 3,587 s each on 16 vCPUs (AMD EPYC).", "LAK ground state, with core levels and field gradients, in VASP, 2 runs (167 to 168 atoms): 517 to 546 s each on 16 vCPUs (AMD EPYC)."]}